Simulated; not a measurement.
{"formula": "Ag2ZnGeS4", "space_group": "I-4", "property": "point defect", "of": {"defect": "Al on Zn's site"}, "method": {"name": "r²SCAN supercell at one k-point, searched from several starting structures in PBEsol, corrected for its size, and set against HSE06's band edges", "program": "VASP 6.6.1, with our DFT code for the band edges and the permittivity, and pydefect 0.10.1 for the correction", "known_error": "Twenty donors' levels were 0.15 eV from measured ones on average, but the seven deeper than 0.1 eV were 0.4 off and the worst 1.4; formation energies were 0.5 eV off for Schottky and Frenkel pairs, nearly all in halides, and a like calculation of neutral oxygen vacancies was 0.8 eV off."}, "notes": ["Charges from +1 to −1 were calculated, in a supercell of 48 atoms whose images lie 10.5 Å apart. There, at one mean-value k-point, away from Γ, VASP relaxed eleven defect structures with PBEsol, and then, with r²SCAN, the best at each charge that the defect held. A relaxation stops, often at its first step in the second functional, once it is predicted to gain under 4 meV more in the first or 8 meV in the second, and that gain is counted. One that runs out of steps may have up to 50 meV left. The size correction (after Kumagai and Oba) uses a static permittivity of 9.1 to 9.2 by axis.", "Only the nearest neighbours are listed, so longer bonds may be left out.", "The remaining notes are on the crystal's structure and ground state.", "r²SCAN puts Cu's and Ag's filled d levels too high, so such a compound's gap is typically 0.6 to 1.1 eV too narrow, and can close."], "caution": "Some of these results are doubtful; see the notes after them.", "values": {"host_band_gap_eV": 2.16, "stable_charges": [1, 0], "further_charges_may_be_stable": true, "transition_levels": [{"charges": "+1/0", "above_valence_band_eV": null, "below_conduction_band_eV": null}], "formation_energy_with_fermi_level_at_valence_band_top_eV": {"+1": -0.89, "0": null, "-1": 3.4}, "formation_energy_with_fermi_level_in_mid_gap_eV": 0.19, "growth_for_these_energies": {"favours_the_defect": "most", "chemical_potentials_from_elements_at_0_K_eV": {"Al": -2.45, "Zn": -1.48}, "in_equilibrium_with": ["elemental Ag", "solid GeS₂ from the Materials Project", "solid AgAlS₂ from the Materials Project"]}, "unpaired_electrons": {"+1": 0, "0": 1}}, "structure": {"cell": {"a": 5.743, "c": 10.414}, "sites": [["Ag", "2a", 0, 0, 0], ["Ag", "2c", 0, 0.5, 0.25], ["Zn", "2b", 0, 0, 0.5], ["Ge", "2d", 0, 0.5, 0.75], ["S", "8g", 0.2101, 0.2598, 0.6275]], "relaxed_in": "r²SCAN", "starting_structure": "a calculated one from the Materials Project"}, "ground_state": {"method": "r²SCAN", "program": "our DFT code", "energy_above_hull_meV_per_atom": 0, "magnetic_order": "none"}, "notes_on_the_results": {"notes": ["Aligned by the mean electrostatic potential, HSE06's valence-band top lies 0.48 eV below r²SCAN's, and its conduction-band bottom 0.22 eV above r²SCAN's, whose gap is 1.45 eV with the supercell's settings. Unless it is said below, a deep level stays put while those edges move, so its depth changes by that edge's shift.", "It isn't known whether the defect can turn negative.", "At a charge of +1, it has 4 S at 2.27 Å, where Zn had 4 S at 2.33 Å. At a charge of 0 the defect has the localised electron. 26% of its orbital is on one Ge, with 48% in all on four S nearby. The Ge's 4 bonds to S, of 2.23 to 2.29 Å, lengthen by between 0.11 and 0.20 Å.", "At a charge of −1 it or the atoms near it can rearrange, but the best such structure that was found misses being stable by 0.16 eV where it comes nearest: it has 4 S at 2.14 to 2.31 Å, where Zn had 4 S at 2.33 Å, and lies 0.3 Å off the site.", "The following capture's numbers are only for information, and aren't settled, since the energy of one of its two charges isn't. At a charge of 0 the defect can capture a hole from the valence-band top, which frees 1.96 eV. The atoms then move, by 3.2 amu^½ Å in mass-weighted distance, and give 0.57 eV to phonons, so the emission peaks at 1.40 eV. Of that relaxation, 0.08 eV is the correction for the cell's size, mostly for the ions' polarisation beyond it. The motion and its forces are only those within the cell. By the forces that set off that motion, the phonons' mean energy is 34 meV, and so the Huang–Rhys factor is 17. That makes the band 0.33 eV wide at half its height in the cold, and 0.43 eV at 300 K. The two states' parabolas cross 0.86 eV up, which is the classical barrier to capture without light. Any error in HSE06's gap passes into these energies.", "At a charge of 0 the electron is loosely trapped. In our tests such ones came out up to 1.1 eV deeper than in HSE06, so that charge's energy and levels aren't settled.", "These numbers aren't settled, and are only for information. With the Fermi level at the valence-band top, the formation energy came out at 1.08 eV at a charge of 0. A localised carrier's energy is from an orbital of the distorted cell without it, and moves with its band edge from r²SCAN to HSE06. Counted from the valence-band top, the runs put the level (+1/0) at 1.96 eV.", "With the Fermi level less than 0.89 eV above the valence-band top its energy is below zero, so it would form until it had pushed the Fermi level back."]}, "run_times": {"this_property": ["Our DFT code, r²SCAN single point (8 atoms, 4×4×4 k-mesh): 9 s on 4 vCPUs (Intel Xeon Platinum 8375C).", "Our DFT code, HSE06 single point with band energies (8 atoms, 5×5×5 k-mesh, bands at 2 k-points): 73 s on 16 vCPUs (AMD EPYC).", "Our DFT code, r²SCAN single point with band energies (8 atoms, 5×5×5 k-mesh, bands at 4 k-points): 8 s on 4 vCPUs (AMD EPYC).", "Our DFT code, r²SCAN DFPT Γ-point phonons, permittivity and Born charges with their ground state (8 atoms, 128 k-points, further k-points of its own for the field's response): 2.9 min on 4 vCPUs (Intel Xeon Platinum 8375C).", "pydefect, finite-size charge corrections, 19 runs: 2 to 3 s each on 4 vCPUs, summing to 43 s.", "Its runs, timed or not, include those on the perfect crystal, and any on an element, but not those behind its hull of competing phases."]}}